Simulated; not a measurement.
{"formula": "NiWO4", "space_group": "P2/c", "property": "the electronic and static permittivities, Born charges and optical vibrations at Γ", "method": {"name": "the dielectric response, starting from the crystal as relaxed in r²SCANh", "program": "our DFT code", "run_in": "r²SCAN, with HSE06's ε∞", "as_run": ["A magnet's response isn't set up here in r²SCANh, so the crystal was relaxed again in r²SCAN. Its cell is then 0.1% larger, and its gap on the k-mesh is 2.18 eV."], "in_general": "Perturbation theory gives the electronic permittivity and, except in most magnets, the Born charges. Where it can't take the ground state's functional, another stands in. Harmonic vibrations give the ions' part. Against measurements, r²SCAN's electronic permittivity was typically 5% off (HSE06's 2%), at worst 31% high or 66% low, and the top frequency 3%. Across 120 crystals, r²SCAN's static permittivity was typically 4% off below 20, and 21% above. Our DFT code gives the electrons' response and force constants. A repeat uses VASP. Our own scripts take slopes where runs give only forces or Berry phases, impose symmetry and sum rules, find the modes, and apply Gonze and Lee's formulas.", "caveats": ["Our DFT code calculated the vibrations at Γ and the Born charges in r²SCAN, from the forces and the Berry phases with atoms moved, for the relaxed crystal, in its magnetic order. Perturbation theory here doesn't take that functional with spin, so the electronic permittivity is HSE06's, on the same structure. In our tests HSE06's electronic permittivity was 5% below the measured one in MnO, and 7 to 25% below PBEsol+U's in four oxides."]}, "notes": ["A magnet's response isn't set up here in r²SCANh, so the crystal was relaxed again in r²SCAN. Its cell is then 0.1% larger, and its gap on the k-mesh is 2.18 eV.", "Our DFT code calculated the vibrations at Γ and the Born charges in r²SCAN, from the forces and the Berry phases with atoms moved, for the relaxed crystal, in its magnetic order. Perturbation theory here doesn't take that functional with spin, so the electronic permittivity is HSE06's, on the same structure. In our tests HSE06's electronic permittivity was 5% below the measured one in MnO, and 7 to 25% below PBEsol+U's in four oxides."], "values": {"electronic_permittivity": "4.99 (in HSE06, on the structure from r²SCAN)", "static_permittivity": 14.9, "refractive_index": "2.233 (in HSE06, on the structure from r²SCAN)", "birefringence": "0.126 (in HSE06, on the structure from r²SCAN)", "lowest_optical_vibration_at_Γ_in_cm⁻¹": "98 (in r²SCAN)", "highest_vibration_at_Γ_without_the_longitudinal_shift_in_cm⁻¹": "874 (in r²SCAN)", "highest_vibration_at_Γ_with_the_longitudinal_shift_in_cm⁻¹": 897}, "structure": {"cell": {"a": 4.588, "b": 5.654, "c": 4.892, "beta": 89.87}, "sites": [["Ni", "2e", 0, 0.1579, 0.25], ["W", "2f", 0.5, 0.6805, 0.25], ["O", "4g", 0.2419, 0.1225, 0.5965], ["O", "4g", 0.2803, 0.3918, 0.0682]], "relaxed_in": "r²SCANh", "starting_structure": "a measured one from the Crystallography Open Database"}, "notes_on_the_results": {"notes": ["Electronic permittivity ε∞, with the ions held: 4.78 along b, and from 4.84 to 5.34 in the plane of a and c, with a mean of 4.99. Well below the gap and above the vibrations, the mean gives a refractive index of 2.233, and the birefringence is 0.126.", "Born charges in e, as means over directions: Ni +2.49 (principal values +2.20, +2.35 and +2.92), W +6.71 (principal values +5.71, +6.40 and +8.03), O1 −2.17 (principal values −4.23, −1.40 and −0.90), O2 −2.43 (principal values −3.90, −2.40 and −0.98).", "Static permittivity, with the ions free and the cell held: 12.2 along b, and from 11.9 to 20.6 in the plane of a and c, with a mean of 14.9. Of the 9.94 that the ions add to the mean, 2.17 comes from the vibration at 261 cm⁻¹ (kinetic energy 66% O, 18% Ni and 16% W), 1.22 from that at 332 cm⁻¹ (87% O and 10% W) and 1.22 from that at 549 cm⁻¹ (89% O and 11% W). The lowest vibration that adds 0.1 or more is at 185 cm⁻¹ (48% Ni, 27% O and 25% W), and adds 0.47. The polar vibrations' mean frequency, weighted by what each adds and taken over inverse squares, is 304 cm⁻¹.", "Optical vibrations at Γ, without the longitudinal shift, run from 98 to 874 cm⁻¹, and number 33. The lowest one's kinetic energy is 88% W, and the highest one's 97% O. With the field that a long polar wave brings, the highest frequency in any direction is 897 cm⁻¹, and that vibration's kinetic energy is 89% O and 10% W.", "For comparison, the crystal was relaxed again and calculated wholly in PBEsol, with a U of 6.2 eV on Ni and 6.2 eV on W. Its volume there is 1.3% larger. That gives a mean electronic permittivity of 5.44 and a static one of 15.3, with the lowest vibration at 101 cm⁻¹."]}, "run_times": {"this_calculation": ["Our DFT code, r²SCAN single point (24 atoms, 36 k-points, spin-polarised): 16 s on 4 vCPUs (AMD EPYC).", "Our DFT code, r²SCAN single point (24 atoms, 150 k-points, spin-polarised): 18 s on 16 vCPUs (AMD EPYC).", "Our DFT code, r²SCAN relaxation (24 atoms, 36 k-points, spin-polarised, 7 steps): 26 s on 16 vCPUs (AMD EPYC).", "Our DFT code, r²SCAN single point with band energies, 2 runs (24 atoms, 150 k-points, spin-polarised): 26 s (bands at 93 k-points) and 38 s (bands at 37 k-points) on 16 vCPUs.", "Our DFT code, r²SCAN finite-difference Γ-point phonons with their ground state (24 atoms, 75 k-points, spin-polarised): 28 min on 16 vCPUs (Intel Xeon).", "Our DFT code, r²SCAN single point with Berry-phase polarisation, 19 runs (24 atoms, 120 k-points, spin-polarised): 52 s to 2.9 min each on 16 vCPUs, summing to 39 min.", "Our DFT code, HSE06 single point (24 atoms, 18 k-points, spin-polarised): 97 s on 16 vCPUs (AMD EPYC).", "Our DFT code, HSE06 DFPT permittivity and Born charges with their ground state (24 atoms, 18 k-points, spin-polarised): 12 min on 32 vCPUs (AMD EPYC).", "Our DFT code, PBEsol+U single point (24 atoms, 36 k-points, spin-polarised): 14 s on 4 vCPUs (AMD EPYC).", "Our DFT code, PBEsol+U single point (24 atoms, 150 k-points, spin-polarised): 33 s on 16 vCPUs (Intel Xeon).", "Our DFT code, PBEsol+U relaxation (24 atoms, 36 k-points, spin-polarised, 6 steps): 28 s on 16 vCPUs (AMD EPYC).", "Our DFT code, PBEsol+U single point with band energies, 3 runs (24 atoms, 150 k-points, spin-polarised): from 21 s (bands at 93 k-points) to 60 s (bands at 55 k-points) on 16 vCPUs, summing to 1.8 min.", "Our DFT code, PBEsol+U DFPT Γ-point phonons, permittivity and Born charges with their ground state (24 atoms, 36 k-points, 144-point k-mesh for the field's response in a reduced basis, spin-polarised): 20 min on 16 vCPUs (AMD EPYC).", "Together these used 31 vCPU-hours."]}}